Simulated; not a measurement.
{"formula": "LiTiCl4", "space_group": "P2/m", "property": "refractive index and optical absorption", "method": {"name": "r²SCAN+U+rVV10 by independent particles, moved to HSE06's gap, without excitons, local fields, phonons or spin–orbit coupling", "program": "dft", "known_error": "We have no test on magnets, and in our tests on 54 other crystals with direct gaps over 1.2 eV, it missed the refractive index measured below the gap by 3% on average."}, "notes": ["In a magnet one shift for all transitions is crude, and those within an ion's own shell, which colour many such crystals, are missing. Local fields would lower the index and the absorption most for light polarised perpendicular to its layers. In our tests on four layered semiconductors, that index less the one within the layers was 0.2 to 0.6 too high, so a large birefringence may be half the real one, and a small one many times too small or of the wrong sign.", "The onsets share the error of HSE06's gap. In our tests on 44 magnetic insulators of 3d metals, HSE06 missed the measured gap, mostly an edge of absorption, by 0.7 eV on average, and was usually too wide.", "The remaining notes are on the crystal's structure and ground state.", "In our tests on five chlorides and bromides, the gap in r²SCAN with a U was up to 1.5 eV too narrow.", "r²SCAN+U+rVV10 can choose the wrong magnetic order, or give one to a crystal that really has none.", "A U can give moments to a compound with one d electron that really has none, as it does the metal SrVO₃, and VO₂, whose ions really pair."], "caution": "Some of these results are doubtful; see the notes after them.", "values": {"refractive_index_at_long_wavelengths": 1.87, "electronic_permittivity": 3.49, "refractive_index_at_589_nm": 1.92, "refractive_index_at_589_nm_by_polarisation": {"at 30° from c": 1.84, "along b": 1.91, "at 30° from a": 2.0}, "birefringence_at_long_wavelengths": 0.137, "birefringence_at_589_nm": 0.162, "abbe_number": 24, "onset_of_direct_absorption_at_1_per_μm_eV": 4.15, "onset_above_band_gap_eV": 1.22, "onset_of_direct_absorption_at_10_per_μm_eV": 4.63, "direct_absorption_at_589_nm_per_μm": 0, "efficiency_of_an_ideal_solar_cell_0.5_μm_thick_by_direct_absorption_percent": 0.9}, "measured": ["Measured on LiTiCl4 (phase not stated): refractive index 1.876 (single crystal, least principal value).", "Measured on LiTiCl4 (phase not stated): refractive index 1.945 (single crystal, greatest principal value)."], "structure": {"cell": {"a": 6.187, "b": 3.607, "c": 5.79, "beta": 90.07}, "sites": [["Li", "1a", 0, 0, 0], ["Ti", "1e", 0.5, 0.5, 0], ["Cl", "2m", 0.3403, 0, 0.2402], ["Cl", "2n", 0.1846, 0.5, 0.7686]], "relaxed_in": "r²SCAN+U+rVV10 (U = 1.4 eV on Ti)", "starting_structure": "a calculated one from the Alexandria database"}, "ground_state": {"method": "r²SCAN+U+rVV10", "program": "dft", "energy_above_hull_meV_per_atom": 0, "magnetic_order": "antiferromagnetic"}, "notes_on_the_results": {"notes": ["Every transition is moved up by 0.96 eV, which makes the least direct gap 2.94 eV, as in HSE06. That is also its band gap, to within 0.02 eV.", "The transition across r²SCAN+U+rVV10's least direct gap is forbidden or nearly so: its Kane energy 2|p|²/m is under 0.01 eV. The first transition at that point whose mean Kane energy is 1 eV or more lies 2.92 eV higher.", "Direct absorption that is under 1 per μm, but can still matter in a thick piece, begins at the least direct gap of 2.94 eV.", "Some polarisation reaches 1 per μm at 3.09 eV, but from 3.21 to 4.12 eV none does, and only at 4.61 eV do they all. The first polarisation lies at 14° from c and the last at 39° from c, 53° apart. In between, the strongest absorption falls back to 0.00 per μm, at 3.45 eV.", "Up to 10 eV, the mean ε₂, smoothed by 0.1 eV, has 5 peaks, of which the lowest in energy and the most prominent are 2.5 at 4.8 eV, 2.9 at 5.4 eV, 3.4 at 6.8 eV and 4.0 at 7.6 eV.", "Sunlight (AM1.5G) offers 2.3 mA/cm² above the band gap of 2.93 eV, of which a film 500 nm thick on a mirror, with no reflection at its front, absorbs 0.4. With only the radiative loss of a perfect absorber with that gap, a film's efficiency would be 0.9%.", "A weaker band lies below the main absorption, and the onset at 1 per μm may be either's."]}, "run_times": {"this_property": ["HSE06 single point with band energies (12 atoms, 36 k-points, bands at 7 k-points, spin-polarised): 35 s on 16 vCPUs (Intel Xeon).", "r²SCAN+U+rVV10 single point with independent-particle optics (12 atoms, 160 k-points, 80-point k-mesh for the optics, 103 bands, k·p interpolation between the k-points, spin-polarised): 34 s on 16 vCPUs (Intel Xeon).", "r²SCAN+U+rVV10 single point with independent-particle optics (12 atoms, 160 k-points, 1 k-point for the optics, 31 empty bands, spin-polarised): 25 s on 16 vCPUs (Intel Xeon).", "Together these used 25 vCPU-minutes."]}}